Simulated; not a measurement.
{"step": "CCC* → C2* + C*", "face": "CoSi₂(111)", "about": "Part of a survey of atoms and small clusters of C, B, Si and P, some with N or O, which a precursor or co-reactant might leave in the thermal atomic layer deposition of CoSi2 on itself. The slab was cut from the crystal at rev-vdW-DF2's lattice (a = 5.349 Å), and is 10.7 Å thick, with its lowest 50% of atoms held and Si outermost. In rev-vdW-DF2 it had the lowest surface energy of 18 endings of 9 low-index faces that aren't polar, each in its smallest cell, at chemical potentials midway between those of the film's equilibria with its two neighbouring solids. In rev-vdW-DF2's tests of this slab with Cl, CO and an adatom, a finer k-mesh than the energies' moved an energy of adsorption by up to 0.02 eV (1.6%), a wider cell (where the site was the same) by 0.01 eV (1.2%), and more held layers by 0.09 eV (7.5%), where the percentages are of those energies' mean size.", "method": "Plane-wave PAW DFT in our DFT code. rev-vdW-DF2 made the structures and vibrations, from starts that learned potentials proposed, and r²SCAN+rVV10, optB88-vdW and RPBE are single points on those structures. optB88-vdW is close kin to rev-vdW-DF2, so their agreement shows little, and RPBE has no dispersion, so it binds large fragments too weakly. A star marks what is adsorbed. Each fragment is alone in its cell on a clean face, where a film that grows is crowded and rough. Energies are electronic, with no zero-point energy unless they say so. The slab is Co36Si72, with its lowest 54 atoms held, in a cell of 1.12 nm² by 25 Å, with a dipole correction. Its k-mesh is 2×2 shifted for structures and 3×3 shifted for energies, which are extrapolated from a Gaussian smearing of 0.2 eV. Each energy had a search for lower electronic states. rev-vdW-DF2's also tested for a magnet, and the other methods have spin only where it found one. Wavenumbers are with the slab held still, so by the reduced mass the stretch of a bond to one of its atoms is too low, by up to about half where that atom is much the lighter. Reactants and products are each at their lowest found, and apart, from runs that aren't among those timed here. Atoms count as bonded within 1.22 times the sum of their covalent radii plus 0.1 Å, and hollows of different stacking aren't told apart.", "search": "The learned potential PET-MAD began 18 scans and 40 guesses with the bonds half made, and refined the lowest, which it also tried at 24 other places. Another learned potential climbed from 32 copies of the lowest tops. DFT tried 1 of the lowest paths, and a lower one may exist. Moves between sites and conformers are taken to be faster than the step. One calculator jumped between all these structures, which is the likely cause of any warning on its trajectory's energy.", "known_errors": ["Against 15 barriers of small molecules on Ru, Rh, Ir and NiAl, derived from measurements (three are those of functionals that match molecular beams, one of them RPBE), the mean absolute error was 0.41 eV (46% of the mean size) in rev-vdW-DF2, 0.50 (55%) in r²SCAN+rVV10, 0.35 (39%) in optB88-vdW and 0.16 (18%) in RPBE. On average rev-vdW-DF2 put the 7 from the gas 0.56 eV (77%) too low, the 5 splittings on the surface 0.29 eV (31%) too low and the 3 recombinations 0.28 eV (22%) too high. In rev-vdW-DF2, 29 differences between them of over 0.2 eV (0.87 on average) were 58% off, and 86% had the right sign. So rev-vdW-DF2 missed our pass mark (0.2 eV and 25%, with differences under 50% off and 85% right in sign). RPBE met it. Trends between faces are barely tested. No measured case had a halogen, a precursor or a large ligand, or was on Mo or a silicide.", "No measured case had B, Si, P, a bare cluster or a C–C scission, and the error in an energy of formation grows with each atom.", "A random 162 steps were searched again on PET-MAD alone, about three times as hard and from another seed. In rev-vdW-DF2 its top was over 0.1 eV lower (about 14% of a typical barrier) in 24, and that much higher in 11. Only 10 of the lower ones were converged saddles that lead to the products, and those were at most 0.5 eV lower.", "As a test of the program alone, VASP made r²SCAN+rVV10 single points on the same structures for 1099 steps of smaller fragments without spin. Its barriers differed from our DFT code's by a mean 0.004 eV (0.6% of their mean size), and by at most 0.03."], "outcome": "The top is a saddle that was converged on DFT's forces, with a negative curvature along its mode. DFT relaxations from its two sides gave the structures before and after it. Those could stop at 0.05 eV/Å, so either may be a shelf and no true minimum.", "top_above_the_reactants_eV": {"rev-vdW-DF2": 0.87, "r²SCAN+rVV10": 0.82, "optB88-vdW": 0.85, "RPBE": 0.92, "range": "0.10 eV, 12% of their mean size (0.05 eV without RPBE)"}, "reaction_energy_eV": {"rev-vdW-DF2": 0.55, "r²SCAN+rVV10": 0.43, "optB88-vdW": 0.45, "RPBE": 0.58, "range": "0.15 eV, 30% of their mean size (0.12 eV without RPBE)", "signs": "agree"}, "rates": {"about": "By transition-state theory, at kT/h over the highest in free energy of the top and the two sides, with no tunnelling, diffusion or count of equivalent paths. Where two fragments meet, a constant is per site, and is to be multiplied by both coverages. The adsorbate's atoms vibrate harmonically on a rigid slab, with imaginary modes and those under 50 cm⁻¹ raised to that, which understates the entropy of what is loosely bound.", "°C": [200, 300, 400], "forward": {"rev-vdW-DF2_zero_point_change_to_the_top_eV": -0.06, "rev-vdW-DF2_prefactor_over_the_top_at_300_°C_per_s": "1.2e+13", "log10_rate_constant_per_s": {"rev-vdW-DF2": [4.3, 5.9, 7.0], "r²SCAN+rVV10": [4.8, 6.3, 7.4], "optB88-vdW": [4.6, 6.1, 7.2], "RPBE": [3.8, 5.5, 6.6], "range": [1.0, 0.8, 0.8], "range_without_RPBE": [0.5, 0.4, 0.4]}}, "backward": {"rev-vdW-DF2_zero_point_change_to_the_top_eV": -0.04, "rev-vdW-DF2_prefactor_over_the_top_at_300_°C_per_s": "4.1e+12", "log10_rate_constant_per_s": {"rev-vdW-DF2": [9.6, 10.1, 10.5], "r²SCAN+rVV10": [8.8, 9.5, 9.9], "optB88-vdW": [8.7, 9.4, 9.9], "RPBE": [9.3, 9.9, 10.3], "range": [0.9, 0.7, 0.6], "range_without_RPBE": [0.9, 0.7, 0.6]}}}, "in_rev-vdW-DF2": {"apart": {"CCC*": "C to 2 Co and 2 Si; C to 1 Co and 2 Si (×2)", "C*": "C to 2 Co and 2 Si", "C2*": "C to 1 Co and 1 Si (×2)"}, "along_the_path": {"before": {"eV_against_the_top_on_the_structures_mesh": -0.88, "parting_C2–C3_Å": 1.5, "bonded": "C to 1 Co and 2 Si; C to 1 Co and 1 Si; C to 2 Co and 2 Si"}, "top": {"eV_against_the_top_on_the_structures_mesh": 0.0, "parting_C2–C3_Å": 2.18, "bonded": "C to 1 Co and 2 Si; C to 1 Co and 1 Si; C to 2 Co and 2 Si"}, "after": {"eV_against_the_top_on_the_structures_mesh": -0.39, "parting_C2–C3_Å": 2.86, "bonded": "C to 1 Co and 2 Si; C to 1 Co and 1 Si; C to 2 Co and 2 Si"}}, "at_the_top": {"bonds_to_the_slab_Å": {"C1–Si(s)": [1.94, 1.94], "C1–Co(s)": [2.06], "C2–Si(s)": [1.87], "C2–Co(s)": [2.02], "C3–Co(s)": [1.84, 2.03], "C3–Si(s)": [1.84, 1.99]}, "own_bonds_Å": {"C1–C2": 1.38}, "bader_charge_e": -3.46, "bader_charges_e": {"C1": -1.2, "C2": -0.81, "C3": -1.44}, "work_function_eV": {"clean": 5.15, "with_it": 5.03}, "d_band_centre_of_the_bonded_atoms_when_clean_eV": -1.26, "largest_move_of_a_slab_atom_Å": 1.09, "wavenumbers_cm-1": "417i 318 423 429 475 526 589 795 1237", "structure_Å": "C1 0.00 0.00 1.16; C2 -1.38 -0.11 1.10; C3 -1.56 1.76 -0.01; Co(s) -0.67 0.12 -0.79; Si(s) 1.23 -1.08 0.12; Si(s) 0.15 1.87 0.66; Si(s) -2.65 -1.08 0.14; Si(s) -2.67 1.00 -1.48; Co(s) -2.61 3.16 -0.58"}}, "notes_on_the_results": {"doubts": ["CCC* moves an atom of the slab by 1.05 Å, so it doesn't simply lie on the face as that was cut.", "C* moves an atom of the slab by 1.04 Å, so it doesn't simply lie on the face as that was cut.", "The top moves an atom of the slab by 1.09 Å, so it doesn't simply lie on the face as that was cut."]}, "run_times": ["a search for a fragment's poses with the learned potential PET-MAD (111 atoms): 782 s on 16 vCPUs (Intel Xeon).", "a search for a step's saddles with the learned potential PET-MAD (111 atoms): 774 s on 16 vCPUs (Intel Xeon).", "rev-vdW-DF2 search for a saddle and its ends in our DFT code, with the learned potential PET-MAD choosing the steps (111 atoms): 308 s on 16 vCPUs (AMD EPYC).", "rev-vdW-DF2 relaxation of a slab in our DFT code (108 atoms): 32 s on 16 vCPUs (AMD EPYC).", "rev-vdW-DF2 single point on a slab in our DFT code, with a search for lower electronic states, 3 runs (108 to 111 atoms): 21 to 1,242 s each on 16 vCPUs (AMD EPYC, Intel Xeon).", "r²SCAN+rVV10 single point on a slab in our DFT code, with a search for lower electronic states, 2 runs (108 to 111 atoms): 135 to 174 s each on 16 vCPUs (AMD EPYC).", "optB88-vdW single point on a slab in our DFT code, with a search for lower electronic states, 2 runs (108 to 111 atoms): 38 to 67 s each on 16 vCPUs (AMD EPYC).", "RPBE single point on a slab in our DFT code, with a search for lower electronic states, 2 runs (108 to 111 atoms): 31 to 46 s each on 16 vCPUs (AMD EPYC).", "searches for saddles and their ends with a learned potential, and not DFT (111 atoms): 9 s on one shared H100.", "rev-vdW-DF2 force constants of an adsorbate by finite differences in our DFT code (111 atoms): 500 s on 16 vCPUs (Intel Xeon)."]}